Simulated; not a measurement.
{"reaction": "W(NMe2)6 → W(NMe2)5 + NMe2", "what": "Loss of NMe2 from hexakis(dimethylamido)tungsten as a radical, in the gas", "ligands": {"NMe2": "dimethylamido"}, "about": "Each species is calculated as one uncharged molecule in vacuum, in its lowest form found, whatever its form in a real solid, liquid or vapour. Molecules are chosen to fill series, and some have never been made.", "series": ["Loss of X from WX6 as a radical, in the gas", "Loss of NMe2 from W(NMe2)Z5 as a radical, in the gas", "Loss of NMe2 from W(NMe2)ₙCl₆₋ₙ as a radical, in the gas"], "method": {"program": "The DFT code, in Gaussian basis sets, with all electrons and scalar relativity (X2C).", "structures": "Shapes, conformers and spins were searched with the learned potential OrbMol-v2. The lowest few of each spin were then relaxed in PBE0-D3(BJ), which also gave the harmonic vibrations. That used x2c-TZVPPall on C and H, and the energies' basis on other atoms.", "energies": "Single points on those structures, each with a search for lower electronic states, in x2c-TZVPPall (quadruple zeta from K on) with added diffuse functions, and with no counterpoise correction. Open shells are unrestricted, and so is a singlet where that lowers it. Each species has the spin that is lowest in ωB97M-V, which is the main method. ωB97M(2) is a double hybrid. Its second-order term can fail badly for a partly filled d shell, above all in the first row.", "thermal_terms": "An ideal gas at 1 bar, of rigid rotors with PBE0-D3(BJ)'s unscaled harmonic vibrations. The entropy of modes under about 100 cm⁻¹ is damped by Grimme's formula. Only one conformer counts, so entropies and free energies of floppy molecules are rough. All the methods share these terms, and the spin–orbit shift.", "charges_and_bond_orders": "Intrinsic charges and spin populations come from the DFT code's own form of intrinsic atomic orbitals, and bond orders are Wiberg–Mayer indices in similar orbitals.", "spin_orbit_coupling": "Its shift is that of self-consistent two-component PBE0, in a triple-zeta basis with spin–orbit core potentials on heavy atoms. A light degenerate radical has its first-order lowering instead, and a free F, Cl or Br atom has its hydride's shift plus that lowering (an atom's from the DFT code's built-in PBE atom)."}, "check_against_measurements": "This reaction counts as unchecked, as the check had too few cases like it. On 30 measured transition metals' bond enthalpies (nearly all to F, Cl or methyl, and none of them to Zr or Hf), ωB97M-V is off by a mean of 18 kJ/mol (4.8%), and passes the marks that were set beforehand.", "check_of_the_search": "Of 139 random reactions that were searched again, with 2.5 times the effort and other random starts, 0 of 263 species and 2 of 32 saddles came out over 4 kJ/mol lower. The largest fall in a barrier was 41 kJ/mol (13%). The reaction enthalpies moved by a mean of 0.1 kJ/mol (0.04%). That leaves out 1 whose repeat hadn't ended.", "products_less_reactants": {"enthalpy_at_298_K_kJ_per_mol": {"ωB97M-V": 211.9, "PBE0-D3(BJ)": 222.7, "r²SCAN-D4": 241.5, "ωB97M(2)": 262.0}, "agreement": "The 4 values agree on its sign. They span 50 kJ/mol, or 24% of ωB97M-V's.", "its_parts_kJ_per_mol": {"ωB97M-V electronic energy": 226.5, "spin–orbit shift": -2.2, "PBE0-D3(BJ) zero-point energy": -16.2, "heating to 298 K": 3.9}, "PBE0-D3(BJ)_entropy_at_298_K_J_per_mol_K": 237, "ωB97M-V_Gibbs_energy_at_1_bar_kJ_per_mol": {"298 K": 141, "500 K": 94, "700 K": 49}, "D3(BJ)_dispersion's_part_of_PBE0's_value_kJ_per_mol": 34.6}, "the_broken_bond_in_PBE0-D3(BJ)": {"ligand": "NMe2", "distances_Å": {"W–N": 2.021}, "bond_order": 0.86, "relaxed_force_constant_N_per_m": 288, "ligand's_intrinsic_charge_e": -0.27, "ligand's_Bader_charge_e": -0.46, "electronic_energy_to_part_the_unrelaxed_fragments_kJ_per_mol": 325, "their_relaxation_afterwards_kJ_per_mol": {"the rest": -85, "the ligand": -2}}, "ceilings_on_the_rate": {"method": "A rough ceiling, as no path was searched: the equilibrium constant, times the rate at which the two products would rejoin if every collision of hard spheres 5 Å across did so, and at most kT/h. A barrier to rejoining, a change of spin or the need to line up makes the real rate lower, perhaps by powers of ten. It's the forward rate alone, in the high-pressure limit, so a small molecule at a reactor's pressure can be far slower, and a surface far faster. The rates aren't checked against measurements, and an error of 10 kJ/mol changes one 8-fold at 300 °C. The methods share their entropies, whose error can be tenfold too, and isn't in the spread.", "200 °C": {"log10_of_the_rate_per_s": {"ωB97M-V": -1.3, "PBE0-D3(BJ)": -2.5, "r²SCAN-D4": -4.6, "ωB97M(2)": -6.9}, "spread_across_methods_in_powers_of_ten": 5.5, "in_ωB97M-V": {"set_by": "the products' parting", "ΔH_kJ_per_mol": 211, "log10_of_the_prefactor_of_exp(−ΔH/RT)_per_s": 21.9}}, "300 °C": {"log10_of_the_rate_per_s": {"ωB97M-V": 2.7, "PBE0-D3(BJ)": 1.7, "r²SCAN-D4": 0.0, "ωB97M(2)": -1.9}, "spread_across_methods_in_powers_of_ten": 4.6, "in_ωB97M-V": {"set_by": "the products' parting", "ΔH_kJ_per_mol": 210, "log10_of_the_prefactor_of_exp(−ΔH/RT)_per_s": 21.8}}, "400 °C": {"log10_of_the_rate_per_s": {"ωB97M-V": 5.4, "PBE0-D3(BJ)": 4.6, "r²SCAN-D4": 3.1, "ωB97M(2)": 1.6}, "spread_across_methods_in_powers_of_ten": 3.9, "in_ωB97M-V": {"set_by": "the products' parting", "ΔH_kJ_per_mol": 208, "log10_of_the_prefactor_of_exp(−ΔH/RT)_per_s": 21.6}}}, "species": [{"species": "W(NMe2)6", "name": "hexakis(dimethylamido)tungsten", "formula": "C12H36N6W", "spin": "singlet", "starts_relaxed": {"by the learned potential": 48, "by DFT, until clearly higher": 1}, "in_PBE0-D3(BJ)": {"bonds_to_the_centre": [{"ligand": "NMe2", "count": 6, "distances_Å": {"W–N": 2.021}, "bond_order": 0.86, "relaxed_force_constant_N_per_m": 288, "ligand's_intrinsic_charge_e": -0.27}], "angles_degrees": {"N–W–N": [90, 180]}, "centre's_charge_e": {"intrinsic": 1.62, "Bader": 2.74}, "dipole_moment_D": 0.0, "highest_filled_level_eV": -5.65, "orbital_gap_eV": 4.54, "zero_point_energy_kJ_per_mol": 1299.8, "entropy_at_298_K_J_per_mol_K": 707, "strongest_harmonic_infrared_bands_[cm⁻¹,km/mol]": [[542, 298], [993, 999], [1255, 257], [2971, 1801], [3000, 525]], "atoms_Å": "W 0.000 0.000 0.000; C 1.995 1.965 1.335; N 1.127 1.663 0.220; C 1.211 2.765 -0.712; H 1.747 2.943 1.775; H 3.045 2.030 1.013; H 1.917 1.209 2.109; H 2.255 2.963 -0.996; H 0.833 3.694 -0.259; H 0.641 2.563 -1.612; C -1.520 2.240 1.510; N -1.549 0.926 0.908; C -2.883 0.396 1.069; H -2.248 2.912 1.031; H -1.801 2.190 2.573; H -0.534 2.685 1.434; H -2.971 -0.588 0.621; H -3.157 0.324 2.132; H -3.628 1.059 0.604; C -0.015 -0.487 3.061; N 0.649 -0.673 1.791; C 1.859 -1.426 2.029; H -0.978 -0.006 2.934; H -0.170 -1.451 3.568; H 0.596 0.124 3.743; H 1.631 -2.436 2.402; H 2.450 -1.516 1.124; H 2.475 -0.944 2.802; C -1.952 -1.990 -1.359; N -1.125 -1.664 -0.219; C -1.243 -2.745 0.733; H -2.983 -2.212 -1.049; H -1.974 -1.175 -2.074; H -1.583 -2.893 -1.870; H -0.586 -2.594 1.582; H -0.996 -3.711 0.267; H -2.276 -2.837 1.101; C -0.074 0.355 -3.079; N -0.647 0.675 -1.791; C -1.764 1.565 -2.012; H 0.348 1.250 -3.559; H -0.843 -0.030 -3.765; H 0.709 -0.390 -2.986; H -2.560 1.068 -2.586; H -1.458 2.440 -2.604; H -2.180 1.914 -1.073; C 2.810 -0.327 -1.268; N 1.547 -0.929 -0.910; C 1.585 -2.313 -1.324; H 2.839 0.721 -0.989; H 3.649 -0.844 -0.779; H 2.990 -0.405 -2.350; H 2.424 -2.842 -0.848; H 0.664 -2.826 -1.067; H 1.744 -2.400 -2.409"}}, {"species": "W(NMe2)5", "name": "pentakis(dimethylamido)tungsten", "formula": "C10H30N5W", "spin": "doublet", "⟨S²⟩_in_ωB97M-V": 0.754, "starts_relaxed": {"by the learned potential": 40, "by DFT, until clearly higher": 1}, "in_PBE0-D3(BJ)": {"bonds_to_the_centre": [{"ligand": "NMe2", "count": 2, "distances_Å": {"W–N": 1.998}, "bond_order": 0.89, "relaxed_force_constant_N_per_m": 286, "ligand's_intrinsic_charge_e": -0.31}, {"ligand": "NMe2", "count": 1, "distances_Å": {"W–N": 1.958}, "bond_order": 0.99, "relaxed_force_constant_N_per_m": 321, "ligand's_intrinsic_charge_e": -0.25}, {"ligand": "NMe2", "count": 2, "distances_Å": {"W–N": 2.019}, "bond_order": 0.85, "relaxed_force_constant_N_per_m": 234, "ligand's_intrinsic_charge_e": -0.32}], "angles_degrees": {"N–W–N": [89, 93, 111, 138, 173]}, "centre's_charge_e": {"intrinsic": 1.49, "Bader": 2.45}, "centre's_intrinsic_spin_population": 0.89, "dipole_moment_D": 0.3, "highest_filled_level_eV": -4.02, "orbital_gap_eV": 2.96, "zero_point_energy_kJ_per_mol": 1080.8, "entropy_at_298_K_J_per_mol_K": 664, "strongest_harmonic_infrared_bands_[cm⁻¹,km/mol]": [[973, 364], [996, 274], [2963, 588], [2980, 568], [2997, 277]], "atoms_Å": "W 0.000 0.000 0.000; C 2.994 -0.461 -0.657; N 1.922 -0.450 0.312; C 2.461 -0.896 1.580; H 2.653 -0.143 -1.634; H 3.423 -1.469 -0.752; H 3.811 0.204 -0.345; H 3.234 -0.214 1.961; H 2.938 -1.877 1.453; H 1.683 -0.992 2.332; C -2.157 -1.977 -0.753; N -1.134 -1.585 0.188; C -1.061 -2.520 1.285; H -1.998 -2.995 -1.134; H -2.191 -1.296 -1.601; H -3.143 -1.963 -0.269; H -2.027 -2.628 1.800; H -0.778 -3.515 0.917; H -0.317 -2.209 2.016; C 0.271 -1.560 -2.670; N 0.298 -0.297 -1.975; C 0.770 0.732 -2.871; H -0.453 -1.561 -3.500; H 1.254 -1.781 -3.111; H 0.024 -2.374 -1.993; H 0.859 1.690 -2.357; H 0.087 0.867 -3.723; H 1.750 0.484 -3.304; C -1.256 0.183 2.833; N -0.157 0.494 1.952; C 0.752 1.394 2.620; H -0.927 -0.368 3.728; H -1.737 1.105 3.192; H -2.014 -0.406 2.322; H 0.245 2.303 2.975; H 1.198 0.928 3.511; H 1.564 1.695 1.957; C -1.825 1.785 -1.685; N -1.088 1.614 -0.449; C -1.346 2.765 0.385; H -1.481 2.663 -2.250; H -1.742 0.910 -2.323; H -2.888 1.947 -1.462; H -1.027 3.691 -0.115; H -2.422 2.869 0.586; H -0.828 2.696 1.333"}}, {"species": "NMe2", "name": "dimethylaminyl radical", "formula": "C2H6N", "smiles": "C[N]C", "spin": "doublet", "⟨S²⟩_in_ωB97M-V": 0.754}], "run_times": ["search over shapes, conformers and spins, with the learned potential OrbMol-v2, 3 runs (9 to 55 atoms): 11 to 1,081 s each on 4 vCPUs (AMD EPYC).", "PBE0-D3(BJ) relaxations and vibrations, in the DFT code (55 atoms): 915 s on 32 vCPUs (AMD EPYC).", "single points in four functionals, with PBE0's charges and bond orders, in the DFT code (55 atoms): 491 s on 32 vCPUs (AMD EPYC).", "PBE0-D3(BJ) relaxations and vibrations, in the DFT code (46 atoms): 10,551 s on 16 vCPUs (Intel Xeon).", "single points in four functionals, with PBE0's charges and bond orders, in the DFT code (46 atoms): 884 s on 16 vCPUs (AMD EPYC).", "PBE0-D3(BJ) relaxations and vibrations, in the DFT code (9 atoms): 16 s on 4 vCPUs (AMD EPYC).", "single points in four functionals, with PBE0's charges and bond orders, in the DFT code (9 atoms): 31 s on 4 vCPUs (AMD EPYC).", "PBE0 single points without and with spin–orbit coupling, in the DFT code, 2 runs (46 to 55 atoms): 97 to 374 s each on 16 vCPUs (AMD EPYC).", "PBE0 single points without and with spin–orbit coupling, in the DFT code (9 atoms): 23 s on 4 vCPUs (AMD EPYC).", "PBE0-D3(BJ) single points of the two unrelaxed fragments, in the DFT code (46 atoms): 42 s on 16 vCPUs (AMD EPYC)."]}